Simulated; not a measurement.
{"formula": "CoGeS", "space_group": "P2_1/c", "property": "band gap under pressure", "method": {"name": "r²SCAN, from cells of slightly less and more volume with the shape and atoms relaxed, at 0 K", "program": "dft", "known_error": "In our tests of r²SCAN on nine mostly stiff crystals without moments, the gap's dE/d ln V was on average 1.0 eV from the measured one and its dE/dP 7 meV per GPa, though a soft crystal's error per GPa can be many times that."}, "caution": "Some of these results are doubtful; see the notes after them.", "structure": {"cell": {"a": 5.699, "b": 5.673, "c": 5.723, "beta": 112.07}, "sites": [["Co", "4e", 0.2082, 0.0106, 0.1983], ["Ge", "4e", 0.3555, 0.6344, 0.1257], ["S", "4e", 0.1534, 0.1296, 0.8191]], "relaxed_in": "r²SCAN", "starting_structure": "a calculated one from the Alexandria database"}, "values": {"gap_slope_with_pressure_meV_per_GPa": 7.9, "gap_slope_with_log_volume_eV": -1.09, "least_direct_gap_slope_with_log_volume_eV": null, "hydrostatic_bulk_modulus_GPa": 138}, "ground_state": {"method": "r²SCAN", "program": "dft", "energy_above_hull_meV_per_atom": 22, "band_gap_eV": 0.22, "magnetic_order": "none"}, "notes_on_the_results": {"notes": ["With 1% less and more volume (steps of 0.01 in ln V), and the shape and atoms relaxed, the pressure changes by +1.42 and −1.35 GPa, which is a bulk modulus of 138 GPa. Each 1% of volume changes a by 0.33%, b by 0.31% and c by 0.33%, and the angles too.", "The r²SCAN gap changes by +11 meV when squeezed and by −10 meV when stretched, so dE/d ln V is −1.09 eV and dE/dP is 7.9 meV per GPa.", "The least direct gap changes by +3 meV when squeezed and by −8 meV when stretched. Those make no single slope. The squeezed side alone gives a dE/d ln V of −0.35 eV and the stretched side −0.82, and neither counts as a result.", "The remaining notes are on the crystal's structure and ground state.", "Learned potentials relaxed some other structures of this formula and put them higher, and DFT didn't calculate them, so one may still be lower.", "In r²SCAN, a gap as narrow as this crystal's is often half the real one, or less."]}, "run_times": {"this_property": ["r²SCAN relaxation in a fixed cell, 7 runs (12 atoms, 252 k-points): from 10 s (2 steps) to 24 s (5 steps) on 16 vCPUs (AMD EPYC), summing to 2.0 min.", "r²SCAN single point with band energies, 3 runs (12 atoms, 150 k-points, bands at 237 k-points): 12 to 17 s each on 16 vCPUs (AMD EPYC), summing to 43 s.", "Together these used 43 vCPU-minutes."]}}